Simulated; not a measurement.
{"formula": "BaMg2As2", "space_group": "P-3m1", "property": "point defect", "of": {"defect": "interstitial H"}, "method": {"name": "HSE06 supercell at one k-point, with the atoms held where r²SCAN+rVV10 left them after a search in PBEsol, and corrected for its size", "program": "VASP 6.6.1, with our DFT code for the band gap and the permittivities, and pydefect 0.10.1 for the correction", "known_error": "Hydrogen's levels were 0.09 eV from measured ones on average in eight semiconductors."}, "notes": ["Charges from +1 to −1 were calculated, in a supercell of 50 atoms whose images lie 10.9 Å apart. There, at one mean-value k-point, away from Γ, VASP relaxed ten defect structures with PBEsol, and then, with r²SCAN+rVV10, the best at each charge that the defect held. A relaxation stops, often at its first step in the second functional, once it is predicted to gain under 4 meV more in the first or 8 meV in the second, and that gain is counted. One that runs out of steps may have up to 50 meV left. The size correction (after Kumagai and Oba) uses a static permittivity of 13.5 to 15.6 by axis.", "Only its likeliest places were calculated, so a lower one may have been missed. Only the nearest neighbours are listed, so longer bonds may be left out.", "The remaining notes are on the crystal's structure and ground state.", "The gap in r²SCAN+rVV10 is typically 20 to 30% too narrow, by our tests."], "caution": "Some of these results are doubtful; see the notes after them.", "values": {"host_band_gap_eV": 1.67, "stable_charges": [1, -1], "transition_levels": [{"charges": "+1/-1", "above_valence_band_eV": 0.82, "below_conduction_band_eV": 0.85}]}, "structure": {"cell": {"a": 4.47, "c": 7.724}, "sites": [["Ba", "1a", 0, 0, 0], ["Mg", "2d", "1/3", "2/3", 0.3772], ["As", "2d", "1/3", "2/3", 0.7265]], "relaxed_in": "r²SCAN+rVV10", "starting_structure": "a calculated one from the Materials Project"}, "ground_state": {"method": "r²SCAN+rVV10", "program": "our DFT code", "energy_above_hull_meV_per_atom": 0, "magnetic_order": "none"}, "notes_on_the_results": {"notes": ["VASP then ran HSE06 on four of the defect's structures and on the perfect cell, with the atoms held. Those are the states that were stable in r²SCAN or might become so, and the hybrid hasn't tested any other charge. The valence-band top is the perfect cell's highest level, moved by r²SCAN's step from its k-point to the true top, and the gap of 1.7 eV is HSE06's by our DFT code.", "As the Fermi level rises through the gap, the defect's charge goes from +1 to −1. (+1/−1) lies 0.82 eV above the valence-band top and 0.85 eV below the conduction-band bottom. It takes more than one electron at once (negative U), and there the charge 0 lies 0.58 eV higher.", "Counting from the valence-band top, the study from r²SCAN+rVV10's energies, in the same gap, has (+1/−1) at 0.73 eV.", "At a charge of +1, it has 1 As at 1.57 Å. At a charge of −1, it has 1 Mg at 1.90 Å and 3 Ba at 2.53 Å.", "Not every starting structure settled in the search for a distortion that traps a hole at a charge of −1, so a lower state at a charge of 0 may have been missed."]}, "run_times": {"this_property": ["Our DFT code, r²SCAN single point, 2 runs (5 atoms): 5 s (75 k-points) and 10 s (375 k-points) on 4 vCPUs (AMD EPYC).", "Our DFT code, r²SCAN single point with band energies, 4 runs (5 atoms): from 6 s (75 k-points, bands at 12 k-points) to 11 s (75 k-points, bands at 68 k-points) on 4 vCPUs (AMD EPYC), summing to 33 s.", "Our DFT code, HSE06 single point with band energies (5 atoms, 144 k-points, bands at 1 k-point): 24 s on 16 vCPUs (AMD EPYC).", "Our DFT code, r²SCAN DFPT Γ-point phonons, permittivity and Born charges with their ground state (5 atoms, 144 k-points, 320-point k-mesh for the density and further k-points of its own for the field's response): 25 s on 16 vCPUs (AMD EPYC).", "pydefect, finite-size charge corrections, 19 runs: 2 to 3 s each on 4 vCPUs, summing to 44 s.", "Its runs, timed or not, include those on the perfect crystal, and the semilocal search for the defect's structures."]}}